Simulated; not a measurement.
{"material": "amorphous Hf₀.₅La₀.₅O₁.₅N₀.₁₇ on 4H-SiC", "family": "amorphous insulators on GaN and silicon carbide", "design": {"channel": "4H-SiC", "host": "La", "guest": "Hf", "share": 0.5, "nitrogen": 0.1}, "what": "one cell of amorphous Hf₀.₅La₀.₅O₁.₅N₀.₁₇", "formula": "Hf18La18N6O54", "method": "Quenched from the melt with the learned potential PET-MAD, which also gave the vibrations, and relaxed with its cell in r²SCAN (our DFT code). The gap with vibrations is from one snapshot, so its difference from the gap at rest is noisy. A gap is at Γ. It passes over one filled level for every 20 anions, and up to as many empty ones that are spread over fewer than ten atoms. The optical permittivity is from r²SCAN in VASP.", "check_against_measurements": {"summary": "Barriers for holes were compared with 18 photoemission values from three groups, mostly of simple oxides on GaN. A change of insulator within one group's values was 0.63 eV off, against 1.03 eV for predicting no change, but among the metal oxides alone it was hardly better than predicting no change. Barriers for electrons failed the same check (1.6 eV off, no better than no change), and oxynitrides, the interface's own dipole and the other properties are unchecked.", "properties": {"barrier for holes": {"bar": "missed, with an error in a change of 0.63 eV, where 0.5 was allowed and predicting no change gives 1.03", "least_change_taken_as_resolved": "0.65 eV"}}, "failed": {"barrier for electrons": "an error in a change of 1.63 eV, against a bar of 0.50 and 1.60 for predicting no change"}}, "known_limit": "Against 12 measured cases on GaN and SiC, ten of this method's conduction edges were within about 0.8 eV, as often high as low. MgO's was about 3 eV too low, and that of an oxide of Al and Ti 1.5 eV too high. So a change in the barrier for electrons between insulators was no better than predicting none.", "caveats": ["By our own rule, a cell is partly crystallised if its cations' strongest Bragg peak is over half a perfect crystal's. Glassy ones have 0.15 to 0.4 of it, and some lie between.", "The hybrid's gaps of these glasses can miss those of real films by about 2 eV either way. Silica's is 9.9 eV against a measured 8.9 (Afanas'ev and Stesmans, 2000), and MgO's barriers on GaN are 2.3 eV for holes and 0.1 for electrons, against a measured 1.2 and 2.8 (Supardan and colleagues, 2019)."], "quench_ps": 13.8, "partly_crystallised": false, "density_g_cm3": 7.138, "optical_permittivity_zz": 4.187, "gap_ev": {"r2scan": 3.214, "hse06": 4.094, "dielectric_dependent_pbe0": 4.745, "dielectric_dependent_pbe0_with_vibrations": 4.722}, "cations": {"Hf": {"anions_around": 5.444, "median_bond_angstrom": 2.079}, "La": {"anions_around": 6.5, "median_bond_angstrom": 2.475}}, "largest_force_left_ev_angstrom": 0.04, "structure_from_learned_potential": {"lattice_angstrom": [[11.563, 0.0, 0.0], [0.0, 11.563, 0.0], [0.0, 0.0, 11.563]], "sites_fractional": [["O", 0.9426, 0.3988, 0.0588], ["Hf", 0.0233, 0.5535, 0.0262], ["O", 0.4623, 0.543, 0.0351], ["O", 0.1194, 0.6779, 0.9496], ["Hf", 0.3567, 0.8592, 0.2547], ["O", 0.8856, 0.8779, 0.9263], ["O", 0.9465, 0.6269, 0.1578], ["La", 0.2102, 0.4287, 0.3182], ["O", 0.0148, 0.0567, 0.1429], ["O", 0.6356, 0.8339, 0.9597], ["O", 0.1671, 0.2093, 0.0455], ["O", 0.4452, 0.8072, 0.0893], ["O", 0.486, 0.0408, 0.7288], ["La", 0.8111, 0.4735, 0.2293], ["Hf", 0.2974, 0.6313, 0.7207], ["Hf", 0.5637, 0.9403, 0.0873], ["O", 0.5873, 0.2539, 0.2258], ["O", 0.3676, 0.4467, 0.4811], ["La", 0.2271, 0.3366, 0.6456], ["La", 0.6954, 0.191, 0.0516], ["N", 0.1821, 0.9914, 0.9134], ["O", 0.8218, 0.7929, 0.6996], ["La", 0.0794, 0.752, 0.2985], ["Hf", 0.9725, 0.2658, 0.4253], ["Hf", 0.5847, 0.9291, 0.4062], ["N", 0.0422, 0.7844, 0.5192], ["O", 0.9102, 0.8547, 0.2546], ["O", 0.0923, 0.3661, 0.4991], ["O", 0.3145, 0.6896, 0.5585], ["N", 0.5096, 0.9731, 0.2495], ["O", 0.8471, 0.2262, 0.5761], ["O", 0.6351, 0.3934, 0.7232], ["La", 0.7372, 0.9473, 0.8155], ["Hf", 0.4961, 0.4268, 0.6072], ["O", 0.0851, 0.5681, 0.3681], ["La", 0.7571, 0.4806, 0.8863], ["O", 0.7372, 0.1612, 0.8395], ["O", 0.5621, 0.5867, 0.5672], ["La", 0.2897, 0.6708, 0.0503], ["La", 0.8155, 0.7718, 0.0718], ["O", 0.6201, 0.3452, 0.5067], ["O", 0.5348, 0.0664, 0.9821], ["O", 0.151, 0.5343, 0.6996], ["O", 0.81, 0.5622, 0.5964], ["La", 0.4055, 0.1639, 0.2885], ["La", 0.4602, 0.6094, 0.3883], ["N", 0.392, 0.7112, 0.8547], ["N", 0.8434, 0.3804, 0.4106], ["La", 0.0109, 0.7781, 0.8127], ["Hf", 0.7698, 0.3877, 0.5914], ["La", 0.8809, 0.9185, 0.53], ["O", 0.6918, 0.6204, 0.0354], ["O", 0.4618, 0.8051, 0.3892], ["La", 0.3115, 0.3643, 0.9954], ["O", 0.8854, 0.0243, 0.7019], ["Hf", 0.548, 0.681, 0.9434], ["La", 0.0173, 0.5677, 0.5506], ["O", 0.3758, 0.3654, 0.1978], ["Hf", 0.1667, 0.9959, 0.0877], ["O", 0.8441, 0.1993, 0.1903], ["Hf", 0.1361, 0.1537, 0.8728], ["Hf", 0.895, 0.1962, 0.7509], ["O", 0.0711, 0.2009, 0.7171], ["O", 0.7365, 0.9838, 0.1219], ["La", 0.531, 0.2146, 0.8146], ["Hf", 0.0014, 0.2403, 0.1077], ["O", 0.6111, 0.5145, 0.2658], ["Hf", 0.695, 0.6836, 0.6364], ["Hf", 0.2132, 0.8313, 0.547], ["Hf", 0.8706, 0.0201, 0.245], ["O", 0.9679, 0.1907, 0.9269], ["O", 0.706, 0.3902, 0.074], ["O", 0.6768, 0.8184, 0.5231], ["O", 0.2878, 0.9742, 0.6179], ["Hf", 0.4005, 0.1031, 0.5748], ["O", 0.9429, 0.0934, 0.3914], ["O", 0.3004, 0.1876, 0.4598], ["La", 0.3467, 0.9133, 0.8124], ["O", 0.743, 0.9965, 0.3698], ["N", 0.5298, 0.0812, 0.4651], ["O", 0.5048, 0.3095, 0.992], ["O", 0.178, 0.4906, 0.0907], ["Hf", 0.5409, 0.4179, 0.1414], ["O", 0.0562, 0.2966, 0.2677], ["O", 0.4283, 0.2614, 0.6467], ["O", 0.3144, 0.675, 0.258], ["O", 0.278, 0.2458, 0.8354], ["O", 0.3788, 0.474, 0.7321], ["O", 0.8664, 0.3719, 0.7441], ["O", 0.1918, 0.8353, 0.1401], ["La", 0.6919, 0.2051, 0.3899], ["O", 0.9079, 0.6101, 0.9056], ["O", 0.2991, 0.0291, 0.1867], ["O", 0.199, 0.7878, 0.7264], ["O", 0.6414, 0.6441, 0.7996], ["O", 0.2321, 0.8756, 0.3781]]}, "structure_after_r2scan": {"lattice_angstrom": [[11.582, 0.003, 0.117], [0.003, 11.742, 0.138], [0.117, 0.138, 11.396]], "sites_fractional": [["O", 0.9447, 0.4092, 0.0451], ["Hf", 0.0384, 0.5485, 0.0266], ["O", 0.4675, 0.5462, 0.04], ["O", 0.1849, 0.578, 0.9074], ["Hf", 0.3655, 0.8556, 0.2647], ["O", 0.8925, 0.8868, 0.9192], ["O", 0.9521, 0.624, 0.1578], ["La", 0.2065, 0.4212, 0.3151], ["O", 0.0167, 0.0671, 0.1384], ["O", 0.642, 0.8307, 0.9626], ["O", 0.1607, 0.2473, 0.0371], ["O", 0.4439, 0.8127, 0.094], ["O", 0.4834, 0.0419, 0.7293], ["La", 0.8009, 0.4824, 0.2209], ["Hf", 0.2839, 0.6226, 0.7484], ["Hf", 0.57, 0.9381, 0.0871], ["O", 0.5795, 0.2474, 0.2235], ["O", 0.3703, 0.449, 0.492], ["La", 0.2293, 0.3372, 0.6393], ["La", 0.6973, 0.1934, 0.0486], ["N", 0.1896, 0.0053, 0.9176], ["O", 0.8067, 0.804, 0.7009], ["La", 0.0802, 0.7455, 0.3002], ["Hf", 0.9643, 0.2688, 0.4227], ["Hf", 0.5853, 0.9311, 0.4073], ["N", 0.0387, 0.7838, 0.543], ["O", 0.9158, 0.8626, 0.2614], ["O", 0.0865, 0.3567, 0.4962], ["O", 0.3098, 0.6835, 0.576], ["N", 0.5092, 0.9729, 0.2499], ["O", 0.8403, 0.2312, 0.5744], ["O", 0.635, 0.3946, 0.7324], ["La", 0.736, 0.9585, 0.8178], ["Hf", 0.4965, 0.4299, 0.6198], ["O", 0.0969, 0.5703, 0.3763], ["La", 0.7727, 0.4879, 0.8831], ["O", 0.7381, 0.1645, 0.8374], ["O", 0.5635, 0.5869, 0.5704], ["La", 0.2966, 0.6725, 0.054], ["La", 0.8315, 0.7731, 0.0683], ["O", 0.6187, 0.3495, 0.5125], ["O", 0.5431, 0.0646, 0.9821], ["O", 0.1524, 0.5181, 0.6823], ["O", 0.8075, 0.5663, 0.6074], ["La", 0.3953, 0.1551, 0.2753], ["La", 0.4541, 0.607, 0.3972], ["N", 0.4024, 0.7144, 0.8591], ["N", 0.844, 0.3945, 0.4122], ["La", 0.9973, 0.788, 0.7861], ["Hf", 0.7678, 0.3915, 0.5903], ["La", 0.8793, 0.9214, 0.523], ["O", 0.7077, 0.6218, 0.0418], ["O", 0.4632, 0.8052, 0.4019], ["La", 0.3077, 0.389, 0.977], ["O", 0.8857, 0.0299, 0.6956], ["Hf", 0.5564, 0.6794, 0.9456], ["La", 0.0149, 0.555, 0.5538], ["O", 0.3702, 0.3605, 0.1973], ["Hf", 0.151, 0.9722, 0.0853], ["O", 0.8383, 0.2025, 0.1916], ["Hf", 0.1401, 0.1654, 0.8792], ["Hf", 0.8983, 0.1981, 0.749], ["O", 0.0745, 0.2017, 0.7199], ["O", 0.7407, 0.9847, 0.1188], ["La", 0.5236, 0.2142, 0.8179], ["Hf", 0.9978, 0.2463, 0.1029], ["O", 0.6011, 0.505, 0.2672], ["Hf", 0.6927, 0.686, 0.6339], ["Hf", 0.2144, 0.8224, 0.5555], ["Hf", 0.8707, 0.025, 0.2428], ["O", 0.9622, 0.1949, 0.9285], ["O", 0.7008, 0.3908, 0.0653], ["O", 0.6839, 0.8145, 0.5094], ["O", 0.2924, 0.9667, 0.6133], ["Hf", 0.3982, 0.1044, 0.5741], ["O", 0.9386, 0.0964, 0.391], ["O", 0.3015, 0.1875, 0.4529], ["La", 0.3469, 0.9121, 0.813], ["O", 0.7391, 0.0051, 0.3675], ["N", 0.5268, 0.0814, 0.4622], ["O", 0.4931, 0.3112, 0.9911], ["O", 0.1782, 0.5047, 0.1235], ["Hf", 0.5331, 0.41, 0.1416], ["O", 0.0474, 0.3007, 0.2637], ["O", 0.4304, 0.2616, 0.6429], ["O", 0.3172, 0.6851, 0.2596], ["O", 0.2829, 0.2509, 0.8332], ["O", 0.378, 0.4718, 0.7505], ["O", 0.8724, 0.3736, 0.7401], ["O", 0.1397, 0.8058, 0.0986], ["La", 0.6835, 0.2095, 0.3923], ["O", 0.9343, 0.6312, 0.9087], ["O", 0.2837, 0.001, 0.1838], ["O", 0.1961, 0.7861, 0.7435], ["O", 0.648, 0.6384, 0.803], ["O", 0.2273, 0.8639, 0.3802]]}, "run_times": ["r²SCAN and HSE06 on the channel's crystal in our DFT code (8 atoms): 8 s on 16 vCPUs (Intel Xeon).", "melt, quench and vibrations of the glass with PET-MAD, 6 runs (96 atoms): 1,494 to 1,946 s each on 4 vCPUs (AMD EPYC).", "r²SCAN relaxation of the glass in our DFT code, 6 runs (96 atoms): 214 to 1,687 s each on 16 vCPUs (Intel Xeon).", "levels of the glass in our DFT code, once with HSE06 and twice with dielectric-dependent PBE0, 6 runs (96 atoms): 735 to 1,010 s each on 16 vCPUs (Intel Xeon).", "melt and quench of the insulator on the channel with PET-MAD, 10 runs (270 atoms): 525 to 1,299 s each on 16 vCPUs (AMD EPYC, Intel Xeon).", "r²SCAN relaxation of the stack in our DFT code, 10 runs (366 atoms): 244 to 863 s each on 16 vCPUs (Intel Xeon)."]}